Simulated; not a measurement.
{"formula": "TmPt2", "space_group": "Fd-3m", "property": "relaxed structure and ground state", "method": {"name": "HSEsol", "program": "our DFT code", "in_general": "The crystal is relaxed with density functional theory in our DFT code, a plane-wave PAW code, using HSEsol, a hybrid of PBEsol with a quarter of exact exchange at short range, with spin. DFT starts from a learned potential's guess (PET-MAD or PET-OMat) where that lies near the starting structure, and from the starting structure too where the guess goes far. A few collinear magnetic orders are tried wherever a moment survives, and the relaxation keeps the starting symmetry unless such an order lowers it. All this is at 0 K, for perfectly ordered crystals, without zero-point energy, spin–orbit coupling, a Hubbard U or long-range dispersion forces. Here r²SCAN relaxes each crystal first and searches its magnetic orders. HSEsol then relaxes it again on a coarser k-mesh, and its energy is corrected to the usual mesh by the change that r²SCAN shows between the two. In HSE06, where we tested it, that leaves an error of about 2 meV per atom in an insulator, and up to 20 in a metal. Where both functionals give a crystal no moments and a gap of over 0.15 eV, and r²SCAN shows that the coarser mesh displaces its structure, that is corrected in the same way.", "caveats": ["Holding 4f in the core can leave false steps in formation energy against La and Lu, which keep it in the valence. We haven't measured them in HSEsol. A frozen 4f shell overstates the lanthanides' contraction. In our r²SCAN tests against measured cells, insulators' volumes were typically 2% too large with Pr or Nd and 1 to 2% too small with Dy to Tm, against 0.5% too large with Y, La or Lu.", "HSEsol keeps HSE06's screening length, which HSE06's authors chose partly by its agreement with 13 solids' measured band gaps.", "Our PAW files hold the 4f electrons of Tm in the core, as those of a trivalent ion, so its 4f moments and levels are left out unless a method treats that shell by name."]}, "notes": ["Tm is calculated as trivalent, with its 4f electrons held in the core, so their moment and levels are left out. Its PAW file is pslibrary's, regenerated by Quantum ESPRESSO 7.5's atomic code with an added f projector that was set by agreement with VASP.", "Holding 4f in the core can leave false steps in formation energy against La and Lu, which keep it in the valence. We haven't measured them in HSEsol. A frozen 4f shell overstates the lanthanides' contraction. In our r²SCAN tests against measured cells, insulators' volumes were typically 2% too large with Pr or Nd and 1 to 2% too small with Dy to Tm, against 0.5% too large with Y, La or Lu.", "HSEsol began from r²SCAN's result, and ran on a coarser k-mesh. Its energy is corrected to the usual mesh by the change that r²SCAN shows between the two, which in a metal leaves it uncertain by 5 to 20 meV per atom."], "values": {"volume_Å3_per_atom": 17.7, "density_g_per_cm3": 17.49, "formation_energy_eV_per_atom": -1.244, "band_gap_eV": 0.0, "magnetic_order_without_4f_moments": "none"}, "structure": {"origin_choice": 2, "cell": {"a": 7.517}, "sites": [["Tm", "8a", 0.125, 0.125, 0.125], ["Pt", "16d", 0.5, 0.5, 0.5]], "relaxed_in": "HSEsol", "starting_structure": "a measured one from the Crystallography Open Database", "before_relaxation": {"space_group": "Fd-3m", "origin_choice": 2, "cell": {"a": 7.556}, "sites": [["Tm", "8a", 0.125, 0.125, 0.125], ["Pt", "16d", 0.5, 0.5, 0.5]]}}, "measured": ["Measured at an unlisted temperature: a = 7.556 Å (Moriarty et al., Acta Crystallographica 21, 840, 1966; COD 2310232). The relaxed volume is 1.5% smaller."], "notes_on_the_results": {"notes": ["Relaxed TmPt₂: space group Fd-3m, 6 atoms in the primitive cell, 17.70 Å³ per atom, 17.49 g/cm³", "Neighbours: Tm has 12 Pt at 3.12 Å and 4 Tm at 3.25 Å. Pt has 6 Pt at 2.66 Å and 6 Tm at 3.12 Å [icosahedron].", "Formation energy: −1.244 eV per atom, from hcp Tm (space group P6_3/mmc, with weak ferromagnetic 5d moments in HSEsol) and fcc Pt (space group Fm-3m, ferromagnetic in the lowest state that our search found in HSEsol, unlike the real metal).", "Magnetism: no moments. Tm's 4f moment is left out, since its 4f electrons are held in the core. No lower state with moments came from a search in r²SCAN, or from a start with high spins in HSEsol.", "r²SCAN had relaxed the crystal to 18.18 Å³ per atom.", "Band gap (HSEsol): none, so it is a metal."]}, "run_times": {"this_calculation": ["Our DFT code, r²SCAN single point, 15 runs: from 7 s (6 atoms, 7×7×7 k-mesh, light settings) to 34 s (12 atoms, 256 k-points, spin-polarised, light settings) on 4 vCPUs (Intel Xeon), summing to 3.4 min.", "Our DFT code, r²SCAN single point (12 atoms, 216 k-points, spin-polarised, light settings): 13 s on 16 vCPUs (Intel Xeon).", "Our DFT code, r²SCAN relaxation (6 atoms, 7×7×7 k-mesh, 5 steps): 11 s on 4 vCPUs (Intel Xeon).", "Our DFT code, HSEsol single point, 3 runs (6 atoms, 5×5×5 k-mesh): from 23 s to 56 s (spin-polarised) on 16 vCPUs, summing to 1.9 min.", "Our DFT code, HSEsol relaxation, 3 runs (6 atoms, 5×5×5 k-mesh, 5 steps): from 83 s to 4.5 min (spin-polarised) on 16 vCPUs (Intel Xeon), summing to 9.9 min.", "Together these used 3.4 vCPU-hours."]}}